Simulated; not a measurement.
{"formula": "C24H27NO6", "space_group": "P1", "property": "refractive index and optical absorption", "method": {"name": "r²SCAN+rVV10 by independent particles, moved to HSE06's gap, without excitons, local fields, phonons or spin–orbit coupling", "program": "dft", "known_error": "In our tests on three crystals of molecules or rare-gas atoms the refractive index was 6 to 9% too high, partly because their relaxed cells are denser than the measured ones."}, "notes": ["Local fields, which are strong in a molecule or a molecular ion, would lower the index most along its bonds, and can halve the birefringence, though they hardly changed a carbonate's.", "The onsets rest on HSE06's gap, which is too narrow in such crystals, and leave out excitons, which lower a real edge and so take back much of that error, or reverse it. In our two tests, that gap lay 0.3 and 0.4 eV above the measured edge of absorption.", "Coordinates of k are in the reciprocal axes of the conventional cell.", "The remaining notes are on the crystal's structure and ground state.", "In a crystal of molecules, the gap in r²SCAN+rVV10 was typically 35 to 45% narrower than by G₀W₀ in our tests."], "structure": {"cell": {"a": 4.859, "b": 10.035, "c": 10.587, "alpha": 92.76, "beta": 94.17, "gamma": 96.38}, "sites": [["C", "1a", 0, 0, 0], ["C", "1a", -0.0019, 0.4306, 0.3898], ["C", "1a", 0.0057, 0.2125, 0.479], ["C", "1a", 0.0122, 0.9363, 0.1133], ["C", "1a", 0.015, 0.914, 0.5452], ["C", "1a", 0.0358, 0.4021, 0.2637], ["C", "1a", 0.0457, 0.9803, 0.4201], ["C", "1a", 0.1352, 0.4123, 0.6272], ["C", "1a", 0.1446, 0.356, 0.4913], ["C", "1a", 0.209, 0.1013, 0.9779], ["C", "1a", 0.2235, 0.9061, 0.3321], ["C", "1a", 0.2301, 0.9703, 0.2065], ["C", "1a", 0.3164, 0.7533, 0.907], ["C", "1a", 0.428, 0.1371, 0.0699], ["C", "1a", 0.4368, 0.0722, 0.1827], ["C", "1a", 0.5588, 0.6194, 0.101], ["C", "1a", 0.5969, 0.5887, 0.9758], ["C", "1a", 0.6712, 0.5857, 0.3273], ["C", "1a", 0.705, 0.5573, 0.1979], ["C", "1a", 0.7171, 0.7723, 0.6579], ["C", "1a", 0.7784, 0.4935, 0.9433], ["C", "1a", 0.8132, 0.5237, 0.4204], ["C", "1a", 0.8924, 0.4633, 0.166], ["C", "1a", 0.9243, 0.4338, 0.0358], ["H", "1a", 0.021, 0.1479, 0.8215], ["H", "1a", 0.0667, 0.363, 0.0098], ["H", "1a", 0.1306, 0.8013, 0.3192], ["H", "1a", 0.1781, 0.3308, 0.2379], ["H", "1a", 0.1316, 0.7166, 0.9534], ["H", "1a", 0.2178, 0.5183, 0.6375], ["H", "1a", 0.2587, 0.3582, 0.6934], ["H", "1a", 0.257, 0.7964, 0.8181], ["H", "1a", 0.3716, 0.143, 0.4423], ["H", "1a", 0.3613, 0.3552, 0.4697], ["H", "1a", 0.4308, 0.9069, 0.3797], ["H", "1a", 0.4165, 0.6897, 0.1277], ["H", "1a", 0.4415, 0.8304, 0.9697], ["H", "1a", 0.5141, 0.7152, 0.6392], ["H", "1a", 0.5287, 0.1354, 0.7843], ["H", "1a", 0.589, 0.2162, 0.0523], ["H", "1a", 0.5295, 0.657, 0.3528], ["H", "1a", 0.6084, 0.103, 0.2534], ["H", "1a", 0.6857, 0.1344, 0.6607], ["H", "1a", 0.7122, 0.8498, 0.7329], ["H", "1a", 0.7807, 0.5465, 0.5188], ["H", "1a", 0.8019, 0.4712, 0.8438], ["H", "1a", 0.8297, 0.9726, 0.9283], ["H", "1a", 0.8386, 0.979, 0.3727], ["H", "1a", 0.8483, 0.8576, 0.1296], ["H", "1a", 0.8742, 0.7067, 0.6836], ["H", "1a", 0.9223, 0.4018, 0.655], ["O", "1a", 0.1849, 0.9306, 0.6354], ["O", "1a", 0.2074, 0.167, 0.8686], ["O", "1a", 0.4736, 0.6458, 0.8763], ["O", "1a", 0.7059, 0.1218, 0.7511], ["O", "1a", 0.7566, 0.184, 0.498], ["O", "1a", 0.7748, 0.8349, 0.5417], ["N", "1a", 0.1628, 0.1187, 0.443]], "relaxed_in": "r²SCAN+rVV10", "starting_structure": "a measured one from the Crystallography Open Database"}, "values": {"refractive_index_at_long_wavelengths": 1.75, "electronic_permittivity": 3.08, "refractive_index_at_589_nm": 1.81, "refractive_index_at_589_nm_by_polarisation": {"at 36° from b": 1.67, "at 32° from a": 1.76, "at 25° from c": 1.99}, "birefringence_at_long_wavelengths": 0.262, "birefringence_at_589_nm": 0.316, "abbe_number": 17, "onset_of_direct_absorption_at_1_per_μm_eV": 3.62, "onset_above_band_gap_eV": 0.01, "onset_of_direct_absorption_at_10_per_μm_eV": 3.62, "direct_absorption_at_589_nm_per_μm": 0, "efficiency_of_an_ideal_solar_cell_0.5_μm_thick_by_direct_absorption_percent": 0.8}, "ground_state": {"method": "r²SCAN+rVV10", "program": "dft", "energy_above_hull_meV_per_atom": 159, "magnetic_order": "none"}, "notes_on_the_results": {"notes": ["Every transition is moved up by 0.68 eV, which makes the least direct gap 3.62 eV, as in HSE06. That is also its band gap, to within 0.02 eV.", "The transition across r²SCAN+rVV10's least direct gap, at the zone-boundary point k = (0.5, 0, 0), is weak: its Kane energy 2|p|²/m is 0.72 eV, as a mean over polarisations. The first transition at that point whose mean Kane energy is 1 eV or more lies 1.00 eV higher. But absorption is strong just above that gap, so the transition across the least direct gap doesn't describe the edge.", "Some polarisation reaches 1 per μm at 3.62 eV, and at 4.41 eV all of them do, a spread of 0.80 eV. The first polarisation lies at 32° from a and the last at 36° from a, 62° apart.", "Up to 11 eV, the mean ε₂, smoothed by 0.1 eV, has peaks of 4.7 at 4.7 eV, 2.4 at 5.6 eV, 2.3 at 6.0 eV and 1.4 at 7.3 eV."]}, "run_times": {"this_property": ["HSE06 single point with band energies (58 atoms, 20 k-points, bands at 6 k-points): 39 s on 32 vCPUs (Intel Xeon).", "r²SCAN+rVV10 single point with independent-particle optics (58 atoms, 40 k-points, 20-point k-mesh for the optics, 213 bands, k·p interpolation between the k-points): 74 s on 16 vCPUs (Intel Xeon).", "r²SCAN+rVV10 single point with independent-particle optics (58 atoms, 40 k-points, 1 k-point for the optics, 79 empty bands): 64 s on 16 vCPUs (Intel Xeon).", "Together these used 58 vCPU-minutes."]}}